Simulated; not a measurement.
{"formula": "La2ScInO", "space_group": "P4/mmm", "property": "magnetic ground state among collinear orders", "method": {"name": "r²SCAN", "program": "dft", "known_error": "On metals with no moment on V to Ni or in an f shell in our tests, it told rightly whether a magnet has a net moment or is an antiferromagnet in 4 of 7, gave moments to 7 of 18 that have no magnetic order, and made weak magnets' moments several times too large. Its competing phases and elements may have used any of our builds. Put on one zero, their energies agreed within 0.13 meV per atom in nine of ten, but about one magnetic run in fifty ended in another state."}, "notes": ["The moments are spins alone, and a site's is that within a sphere whose radius is about 0.4 of its atom's shortest bond."], "caution": "Some of these results are doubtful; see the notes after them.", "values": {"magnetic_order": "ferromagnetic", "kind_of_order_is_decided_in_this_method": false, "net_moment_μB_per_formula_unit": 0.62, "magnetisation_T": 0.061, "site_moments_μB": {"La": 0.05, "Sc": 0.13}, "spin_polarisation_at_fermi_level_percent": -35, "list_of_orders": [{"order": "parallel spins", "energy_meV_per_magnetic_atom": -3.7}, {"order": "no moments", "energy_meV_per_magnetic_atom": 0}]}, "structure": {"cell": {"a": 5.211, "c": 4.382}, "sites": [["La", "2e", 0, 0.5, 0.5], ["Sc", "1a", 0, 0, 0], ["In", "1c", 0.5, 0.5, 0], ["O", "1b", 0, 0, 0.5]], "relaxed_in": "r²SCAN", "starting_structure": "a calculated one from the Alexandria database"}, "ground_state": {"method": "r²SCAN", "program": "dft", "energy_above_hull_meV_per_atom": 63}, "notes_on_the_results": {"notes": ["By their coarse meshes of k-points, the list's energies can be several meV off.", "The polarisation is averaged over about 0.1 eV, and is negative since it favours the minority spin.", "The magnetic order is undecided, since a rougher run with opposed spins, which are slight within the atomic spheres, ended near or below parallel spins and wasn't followed up. The values are for the lowest of the other states. The pairs that O bridges at over 140° are Sc–O–Sc at 4.38 Å (180°). DFT often gives a metal weak moments that the real one lacks, so this one's may not be real.", "No state is clearly lower than this one, of those found from seven collinear starts. The list's distances and energies, per Sc, are from rougher runs with fewer k-points, on the structure relaxed from parallel spins. With the full k-points, and relaxed only where that promised a gain, the best other state lies 9.2 meV per Sc higher. Most of the moment lies outside the spheres of the atoms that count as magnetic, so these energies aren't couplings between those atoms' spins. One rougher run, whose opposed spins are slight within the atomic spheres, ended 0.3 meV per Sc below parallel spins, and isn't counted among the other states. So parallel spins may lead by less or not at all."]}}